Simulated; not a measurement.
{"formula": "SrCuAs2O7", "space_group": "P2_1/c", "property": "vacancy", "of": {"defect": "Sr vacancy", "charge": 0}, "method": {"name": "r²SCAN supercell, relaxed in a fixed cell", "program": "dft", "known_error": "In 25 pure metals the vacancy's energy was 0.3 eV from the measured one on average and up to 1.1 eV off, and five vacancies other than O's in compounds with a gap were 0.2 to 1.1 eV too low; no alloy or metallic compound was checked, and of magnetic compounds only two oxides, whose O vacancies were 0.3 and 0.9 eV too high."}, "notes": ["It is in an antiferromagnetic supercell of 88 atoms that repeats every 10.0 Å.", "In the compound the chemical potential of Sr is at most its element's, and wherever it is lower, the vacancy costs less by as much.", "Only the neutral defect was calculated, though in a crystal with a gap a charged one may cost less.", "The remaining notes are on the crystal's structure and ground state.", "r²SCAN can choose the wrong magnetic order, or give one to a crystal that really has none."], "caution": "Some of these results are doubtful; see the notes after them.", "values": {"formation_energy_with_its_atom_put_in_its_element_eV": 10.91, "the_same_with_no_atom_moved_eV": 11.88, "element_as": "fcc Sr (space group Fm-3m, ferromagnetic in r²SCAN, unlike the real metal; the moments lower that metal by about 8 meV per Sr atom)", "change_of_net_moment_muB": 2.0}, "structure": {"cell": {"a": 5.603, "b": 8.278, "c": 13.851, "beta": 111.9}, "sites": [["Sr", "4e", 0.0055, 0.1608, 0.216], ["Cu", "4e", 0.3228, 0.6392, 0.6188], ["As", "4e", 0.3311, 0.1864, 0.0059], ["As", "4e", 0.4045, 0.0296, 0.6571], ["O", "4e", 0.0977, 0.1619, 0.8909], ["O", "4e", 0.1589, 0.0512, 0.6951], ["O", "4e", 0.2778, 0.0955, 0.1056], ["O", "4e", 0.3144, 0.1057, 0.5311], ["O", "4e", 0.3274, 0.627, 0.7655], ["O", "4e", 0.3604, 0.6508, 0.4819], ["O", "4e", 0.4961, 0.1599, 0.3472]], "relaxed_in": "r²SCAN", "starting_structure": "a calculated one from the Materials Project"}, "ground_state": {"method": "r²SCAN", "program": "dft", "energy_above_hull_meV_per_atom": 0, "magnetic_order": "antiferromagnetic"}, "notes_on_the_results": {"notes": ["Relaxing moves the nearest atoms: 9 O by 0.02 to 0.21 Å outwards.", "The crystal's gap in r²SCAN is 1.80 eV, and the vacancy leaves 4.0 empty states in it, about 0.5 eV above the valence band. Its filled levels lie up to about 0.2 eV above the valence band.", "Many real oxides, nitrides and halides trap a hole on one or two anions beside a cation's vacancy, and a functional without exact exchange tends to spread it. So such a vacancy's empty levels may lie much deeper in the gap, and nothing here shows that it is a shallow acceptor.", "A learned potential (PET-OMat) gave DFT its first guess. It also pushed the atoms around this vacancy to look for other minima, and the lowest that it reached in that way led DFT to the same energy as another starting structure. Four further starting structures for DFT had a new bond between two of the vacancy's anions. Those gave no clearly lower form. Also relaxed: the same site from a starting structure with bonded anions, 0.04 eV higher (its largest move is O's 0.23 Å); the same site from a starting structure with bonded anions, 0.12 eV higher (its largest move is O's 0.24 Å); the same site from a starting structure with bonded anions, 2.55 eV higher (its largest move is O's 1.61 Å and its shortest new contact is O–O at 1.39 Å); the same site from a starting structure with bonded anions, 2.97 eV higher.", "The remaining notes are on the crystal's structure and ground state.", "Without a U, the gap in r²SCAN of a compound with moments on an open d shell can be several times too narrow."]}, "run_times": {"this_property": ["The learned potential PET-OMat, relaxations of a supercell with a vacancy (87 atoms, 1 defect position): 3.4 min on 16 vCPUs (AMD EPYC).", "r²SCAN relaxation in a fixed cell, 7 runs (8 k-points, spin-polarised): from 1.7 min (88 atoms, 7 steps) to 5.0 min (87 atoms, 19 steps) on 16 vCPUs (AMD EPYC), summing to 23 min.", "r²SCAN single point, 11 runs (spin-polarised): from 24 s (44 atoms, 16 k-points) to 2.7 min (87 atoms, 18 k-points) on 16 vCPUs (AMD EPYC), summing to 16 min.", "Together these used 11 vCPU-hours.", "Its runs, timed or not, include those on the perfect crystal, but not any shared ones behind its element's energy."]}}